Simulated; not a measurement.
{"formula": "Cs2RbYF6", "space_group": "Fm-3m", "property": "elastic stiffness", "method": {"name": "r²SCAN, from the stresses under strains of about 1% with the atoms relaxed, at 0 K", "program": "dft", "known_error": "In our tests of r²SCAN on semiconductors and insulators without moments, the bulk modulus was typically 6% from the measured one (167 crystals), and the shear modulus 4%, mostly too high (57)."}, "notes": ["The constants are the independent ones, in Voigt's notation.", "The first three moduli are a polycrystal's, as Hill's means of Reuss's and Voigt's bounds, and they give the sound speeds and the Debye temperature. The hydrostatic bulk modulus is a single crystal's, in the limit of zero pressure. The minimum conductivity is Cahill's estimate of what vibrations alone would carry in the same solid fully disordered, at high temperature, and isn't the crystal's.", "An elastically stable crystal can still have unstable vibrations.", "The remaining notes are on the crystal's structure and ground state.", "A real form can lie above another if it is made at high pressure or temperature. DFT can also misrank two forms, as r²SCAN puts rutile above anatase, and hcp Co above bcc.", "The gap of a halide in r²SCAN is typically 25 to 35% too narrow, by our tests."], "caution": "Some of these results are doubtful; see the notes after them.", "structure": {"cell": {"a": 9.652}, "sites": [["Cs", "8c", 0.25, 0.25, 0.25], ["Rb", "4a", 0, 0, 0], ["Y", "4b", 0.5, 0.5, 0.5], ["F", "24e", 0.2758, 0, 0]], "relaxed_in": "r²SCAN", "starting_structure": "a measured one from the Crystallography Open Database"}, "values": {"bulk_modulus_GPa": 32.0, "shear_modulus_GPa": 11.8, "young_modulus_GPa": 31.5, "poisson_ratio": 0.34, "elastically_stable": true, "elastic_constants_GPa": {"C11": 72.2, "C12": 12.0, "C44": 5.6}, "density_g_per_cm3": 4.09, "hydrostatic_bulk_modulus_GPa": 32.0, "bulk_modulus_bounds_GPa": [32.0, 32.0], "shear_modulus_bounds_GPa": [8.2, 15.4], "universal_anisotropy_index": 4.4, "bulk_over_shear_modulus": 2.71, "young_moduli_along_x_y_z_GPa": [68.8, 68.8, 68.8], "linear_compressibilities_along_x_y_z_per_TPa": [10.4, 10.4, 10.4], "longitudinal_sound_speed_km_per_s": 3.42, "transverse_sound_speed_km_per_s": 1.7, "mean_sound_speed_km_per_s": 1.91, "debye_temperature_K": 201, "minimum_lattice_thermal_conductivity_W_per_m_K": 0.48}, "ground_state": {"method": "r²SCAN", "program": "dft", "energy_above_hull_meV_per_atom": 11, "magnetic_order": "none"}, "notes_on_the_results": {"notes": ["The crystal is so anisotropic that its polycrystal's shear modulus, and what follows from that, is only a rough guide.", "The remaining notes are on the crystal's structure and ground state.", "The crystal lies 11 meV per atom above another structure of this formula, one from Alexandria in space group P-1."]}, "run_times": {"this_property": ["r²SCAN relaxation in a fixed cell for the elastic constants, 3 runs (10 atoms, 5×5×5 k-mesh): from 8 s (1 step) to 25 s (4 steps) on 4 vCPUs, summing to 45 s."]}}